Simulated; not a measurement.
{"material": "amorphous SiO₂/largely crystalline HfO₂ with an oxide layer of 50% Cs and 50% Sc", "family": "dipole layers between amorphous silica and largely crystalline hafnia", "design": {"dopant": "Cs", "codopant": "Sc", "share": 50}, "added_cations_1e14_per_cm2": {"Cs": 3.63, "Sc": 3.63}, "method": "Learned potentials made this structure. NEP89 quenched the two films, and PET-MAD relaxed them, and then, with every mass set to 25 u, melted the middle of the stack at 5000 K, held it at 3200 K for 4.5 ps, cooled it to 1400 K in 9 ps and then to 100 K, and relaxed it. r²SCAN at 500 eV (PAW, Γ point, dipole correction) then relaxed it for up to 12 steps, towards 0.12 eV/Å. Atoms tagged 0 stayed where the potentials put them, and those tagged 2 moved as one body. The undoped stacks' and crystalline oxides' values were calculated beforehand in the DFT code, with the same PAW files. A threshold shift is the vacuum step of a blank, which is the same stack with a layer of HfO₂, less this stack's.", "check_against_measurements": "This method missed its check: for six elements, differences between mean shifts were 0.32 V off, where 0.25 was allowed and predicting no change gives 0.44. That supports a large change's direction, and not its size. The other quantities are unchecked. No measured shift was compared for Cs. Measured with Sc alone, in other stacks: −0.05 V for a whole film of its oxide, with fixed charge taken out (Adachi et al., ECS Transactions 11(4), 157, 2007).", "limits": "There is no silicon channel, gate metal or fixed charge, and the layer was put at the interface by hand. The potentials have no explicit long-range electrostatics. PET-MAD's energies favour large dipoles more than r²SCAN's do, so it probably exaggerates differences between layers. The slab's free faces can set its gap. The melt's height is fixed by an assumed volume for each oxide, which the added thickness mostly repeats.", "note": "This is one small glass. Its step scatters from glass to glass by 0.6 to 1.2 V, depending on the layer, so only the mean of many is a prediction. A state's shares are as the DFT code divides it among the atoms, and another division would give other shares.", "zero_of_the_shifts": "The blank only adds HfO₂ to HfO₂, which should shift nothing, yet its vacuum step lies 0.26 ± 0.05 V from that of the stack with no layer, for an unknown cause. So the zero of these shifts is unsure by about that much, and those from the blank were mostly more negative than the measured ones.", "threshold_shift_of_all_cells_V": {"mean": -1.004, "standard_error": 0.094, "cells": 127, "mean_from_the_stack_with_no_layer": -0.738}, "r2SCAN": {"vacuum_step_hafnia_less_silica_eV": 0.323, "slab_gap_eV": 3.9, "highest_filled_state_shares": {"Si": 0.0, "O": 0.95, "Hf": 0.05, "Cs": 0.0, "Sc": 0.0}, "lowest_empty_state_shares": {"Si": 0.19, "O": 0.64, "Hf": 0.02, "Cs": 0.08, "Sc": 0.07}, "threshold_shift_V": -1.174, "largest_force_left_eV_per_angstrom": 0.089, "dopants": {"Cs": {"effective_coordination_number": 5.2, "oxygen_bond_angstrom": 3.108, "share_of_its_oxygens_on_Si": 0.37, "share_of_its_oxygens_on_Hf": 0.47}, "Sc": {"effective_coordination_number": 3.72, "oxygen_bond_angstrom": 1.984, "share_of_its_oxygens_on_Si": 0.25, "share_of_its_oxygens_on_Hf": 0.5}}, "Si_O_Si_bridges": 46, "oxygens_on_one_Si": 4, "O_O_bonds": 0}, "structure_from_the_learned_potentials": {"cell_angstrom": [10.5, 10.5, 30.0], "elements": "Si O Si O O O O O O Si O O O O Si Si O Si O Si O O O O Si O Si Si O O Si O O Si Si Si O O O Si O Si O O O Si Si Si Si O O O O O O O O O O O Si Si O O Si O O Si O O O O O O O Hf Hf O O Hf O O O Hf O O Hf O Hf O O Hf O Hf O O Hf Hf O O Hf O O Hf O O O O Hf Hf Hf O O O O O Hf O Hf O O O O O O O O Hf Hf O O O Hf Hf Hf O O O O O O Hf Hf O Cs O Sc Sc O O Sc O Sc O Cs Cs Cs O O O", "tags": "0001010000110101000111100111100111110110010100100001100100011101111000111121211111212121212121111122121121212222111221222221121112212212122212221111111111111111", "positions_angstrom": [[9.522, 5.212, 6.662], [1.116, 10.161, 7.872], [8.882, 2.516, 6.655], [2.061, 9.686, 12.089], [2.77, 6.05, 5.829], [10.158, 1.022, 18.821], [8.828, 3.955, 5.878], [6.67, 3.954, 9.228], [2.35, 8.626, 5.947], [1.227, 9.735, 6.283], [1.794, 9.444, 14.743], [10.025, 5.361, 12.626], [7.623, 1.512, 6.388], [4.572, 8.28, 10.327], [9.323, 7.994, 6.602], [3.38, 4.419, 9.404], [2.025, 3.406, 5.567], [4.542, 7.228, 9.112], [2.175, 1.933, 7.618], [3.006, 0.241, 11.335], [8.533, 1.226, 10.765], [0.797, 1.79, 9.812], [2.604, 1.782, 11.775], [5.944, 7.46, 8.294], [6.15, 8.318, 6.914], [4.565, 10.417, 11.747], [10.404, 6.914, 12.266], [9.518, 7.77, 9.709], [2.834, 0.244, 9.712], [8.635, 5.38, 8.029], [1.447, 2.0, 6.16], [6.754, 9.871, 10.419], [6.225, 2.401, 11.256], [7.634, 7.201, 11.92], [9.549, 4.012, 11.881], [1.508, 2.696, 10.979], [1.71, 0.561, 5.44], [4.276, 3.106, 9.693], [6.347, 8.232, 12.267], [3.375, 7.465, 6.398], [9.518, 6.581, 5.819], [7.588, 1.742, 11.995], [7.717, 8.217, 6.494], [4.231, 5.762, 9.769], [3.365, 7.484, 8.023], [2.111, 4.739, 6.543], [2.23, 8.694, 13.434], [8.258, 4.146, 9.005], [6.875, 0.624, 7.554], [3.033, 4.495, 7.839], [9.944, 7.774, 8.108], [7.284, 0.746, 13.138], [8.31, 3.168, 12.55], [5.924, 9.937, 7.006], [8.842, 2.826, 8.253], [9.45, 9.321, 10.217], [4.935, 7.755, 5.942], [0.576, 4.932, 7.042], [10.242, 9.147, 5.913], [0.14, 7.048, 10.643], [8.237, 10.342, 9.987], [5.805, 2.671, 9.677], [5.98, 1.523, 8.546], [8.063, 7.165, 10.315], [5.529, 9.225, 11.221], [9.085, 4.335, 10.375], [9.007, 7.709, 12.665], [1.67, 0.915, 8.77], [10.326, 1.927, 6.283], [8.086, 10.448, 8.399], [2.094, 4.093, 10.36], [3.716, 8.073, 13.428], [4.968, 3.528, 20.265], [8.14, 9.22, 17.142], [1.344, 4.621, 24.556], [1.388, 10.26, 19.337], [8.349, 6.066, 23.026], [8.389, 1.052, 20.795], [8.363, 6.34, 20.854], [10.066, 7.722, 20.407], [1.135, 7.441, 13.119], [1.35, 1.063, 20.873], [6.592, 2.23, 22.55], [10.06, 2.409, 20.384], [1.338, 2.178, 24.493], [6.071, 7.451, 15.473], [3.093, 3.473, 24.132], [6.607, 3.343, 14.937], [6.594, 3.48, 24.136], [1.34, 6.332, 20.938], [4.847, 9.872, 24.552], [3.147, 2.451, 20.373], [10.091, 7.473, 22.535], [3.063, 7.7, 20.451], [7.147, 3.456, 18.488], [10.184, 6.318, 18.974], [8.498, 10.202, 18.824], [4.79, 10.197, 19.338], [6.597, 10.2, 22.739], [8.35, 9.878, 24.55], [6.729, 2.344, 20.259], [3.097, 4.944, 22.74], [4.988, 4.869, 17.116], [6.474, 7.614, 20.414], [10.094, 10.199, 22.729], [2.895, 3.818, 18.803], [3.092, 2.223, 22.545], [2.931, 6.326, 18.921], [4.847, 0.815, 23.03], [10.097, 8.727, 24.118], [1.345, 0.812, 23.018], [10.086, 2.227, 22.539], [4.804, 8.884, 20.848], [3.051, 9.083, 18.894], [8.115, 5.701, 17.105], [8.345, 2.185, 24.502], [4.847, 6.062, 23.029], [10.184, 3.828, 18.843], [3.098, 8.725, 24.123], [6.607, 7.478, 22.544], [3.101, 7.472, 22.54], [3.099, 10.196, 22.732], [4.841, 4.624, 24.56], [7.031, 5.869, 12.577], [5.944, 8.619, 18.623], [1.347, 7.43, 24.488], [4.866, 1.09, 20.879], [1.301, 4.983, 19.41], [8.448, 5.045, 19.139], [8.357, 7.434, 24.501], [6.596, 4.951, 22.747], [8.223, 8.789, 20.241], [8.345, 0.819, 23.024], [1.346, 6.058, 23.022], [4.602, 5.109, 19.015], [4.84, 2.18, 24.506], [8.362, 3.592, 20.661], [4.852, 7.431, 24.499], [8.346, 4.628, 24.557], [10.096, 4.945, 22.736], [4.748, 6.331, 20.851], [6.602, 8.728, 24.128], [10.092, 3.474, 24.128], [1.348, 9.872, 24.543], [5.561, 10.458, 15.254], [6.536, 6.136, 19.028], [6.992, 7.525, 17.159], [6.768, 4.248, 16.657], [0.332, 3.034, 12.025], [10.334, 9.037, 18.812], [5.233, 6.906, 13.799], [1.341, 8.852, 20.797], [6.227, 4.058, 13.219], [6.587, 0.751, 18.882], [9.881, 0.408, 14.463], [3.044, 3.499, 15.571], [0.212, 7.454, 16.264], [4.668, 5.033, 13.667], [1.347, 3.55, 20.797], [3.131, 1.047, 18.907]]}, "structure_after_r2SCAN": {"cell_angstrom": [10.5, 10.5, 30.0], "elements": "Si O Si O O O O O O Si O O O O Si Si O Si O Si O O O O Si O Si Si O O Si O O Si Si Si O O O Si O Si O O O Si Si Si Si O O O O O O O O O O O Si Si O O Si O O Si O O O O O O O Hf Hf O O Hf O O O Hf O O Hf O Hf O O Hf O Hf O O Hf Hf O O Hf O O Hf O O O O Hf Hf Hf O O O O O Hf O Hf O O O O O O O O Hf Hf O O O Hf Hf Hf O O O O O O Hf Hf O Cs O Sc Sc O O Sc O Sc O Cs Cs Cs O O O", "tags": "0001010000110101000111100111100111110110010100100001100100011101111000111121211111212121212121111122121121212222111221222221121112212212122212221111111111111111", "positions_angstrom": [[9.522, 5.212, 6.662], [1.116, 10.161, 7.872], [8.882, 2.516, 6.655], [1.951, 9.722, 11.984], [2.77, 6.05, 5.829], [9.633, 0.769, 18.422], [8.828, 3.955, 5.878], [6.67, 3.954, 9.228], [2.35, 8.626, 5.947], [1.227, 9.735, 6.283], [1.354, 9.592, 14.609], [9.972, 5.334, 12.648], [7.623, 1.512, 6.388], [4.538, 8.309, 10.297], [9.323, 7.994, 6.602], [3.372, 4.422, 9.408], [2.025, 3.406, 5.567], [4.542, 7.228, 9.112], [2.175, 1.933, 7.618], [2.965, 0.255, 11.316], [8.505, 1.264, 10.721], [0.784, 1.783, 9.801], [2.597, 1.807, 11.752], [5.944, 7.46, 8.294], [6.15, 8.318, 6.914], [4.517, 10.426, 11.744], [10.288, 6.889, 12.236], [9.463, 7.78, 9.696], [2.859, 0.278, 9.686], [8.635, 5.38, 8.029], [1.447, 2.0, 6.16], [6.714, 9.901, 10.379], [6.211, 2.363, 11.248], [7.512, 7.169, 11.834], [9.504, 3.989, 11.893], [1.48, 2.703, 10.967], [1.71, 0.561, 5.44], [4.282, 3.12, 9.692], [6.257, 8.23, 12.213], [3.375, 7.465, 6.398], [9.518, 6.581, 5.819], [7.601, 1.714, 12.016], [7.717, 8.217, 6.494], [4.228, 5.766, 9.764], [3.365, 7.484, 8.023], [2.111, 4.739, 6.543], [1.971, 8.811, 13.396], [8.258, 4.146, 9.005], [6.875, 0.624, 7.554], [3.033, 4.495, 7.839], [9.944, 7.774, 8.108], [7.358, 0.624, 13.076], [8.277, 3.15, 12.56], [5.924, 9.937, 7.006], [8.842, 2.826, 8.253], [9.429, 9.326, 10.224], [4.935, 7.755, 5.942], [0.576, 4.932, 7.042], [10.242, 9.147, 5.913], [0.044, 7.0, 10.618], [8.222, 10.355, 9.995], [5.806, 2.668, 9.672], [5.98, 1.523, 8.546], [7.982, 7.21, 10.236], [5.496, 9.264, 11.188], [9.073, 4.329, 10.378], [8.87, 7.632, 12.62], [1.67, 0.915, 8.77], [10.326, 1.927, 6.283], [8.086, 10.448, 8.399], [2.073, 4.092, 10.337], [3.474, 8.236, 13.493], [4.454, 3.265, 19.87], [7.67, 9.038, 16.792], [0.823, 4.35, 24.162], [0.885, 9.984, 18.971], [7.828, 5.795, 22.632], [7.876, 0.779, 20.396], [7.849, 6.06, 20.459], [9.564, 7.443, 20.031], [1.013, 7.462, 13.052], [0.824, 0.805, 20.477], [6.071, 1.96, 22.156], [9.547, 2.146, 20.0], [0.816, 1.907, 24.1], [5.763, 7.184, 15.146], [2.572, 3.203, 23.739], [6.137, 3.18, 14.532], [6.073, 3.21, 23.743], [0.827, 6.064, 20.536], [4.326, 9.601, 24.159], [2.631, 2.183, 19.984], [9.57, 7.202, 22.141], [2.546, 7.42, 20.061], [6.597, 3.219, 18.082], [9.677, 6.055, 18.581], [7.978, 9.957, 18.531], [4.272, 9.925, 18.968], [6.076, 9.93, 22.346], [7.829, 9.607, 24.157], [6.193, 2.087, 19.87], [2.576, 4.674, 22.347], [4.462, 4.656, 16.697], [5.954, 7.342, 20.04], [9.572, 9.929, 22.335], [2.392, 3.547, 18.413], [2.571, 1.952, 22.151], [2.419, 6.056, 18.516], [4.326, 0.544, 22.637], [9.576, 8.456, 23.725], [0.824, 0.541, 22.624], [9.565, 1.956, 22.145], [4.29, 8.61, 20.468], [2.539, 8.803, 18.52], [7.662, 5.456, 16.737], [7.824, 1.914, 24.108], [4.326, 5.792, 22.636], [9.664, 3.554, 18.452], [2.577, 8.455, 23.729], [6.086, 7.208, 22.15], [2.58, 7.201, 22.146], [2.578, 9.926, 22.338], [4.32, 4.353, 24.167], [6.871, 5.802, 12.328], [5.462, 8.38, 18.254], [0.825, 7.159, 24.094], [4.347, 0.826, 20.487], [0.794, 4.708, 19.017], [7.945, 4.782, 18.762], [7.836, 7.164, 24.107], [6.075, 4.68, 22.353], [7.708, 8.504, 19.892], [7.824, 0.548, 22.63], [0.825, 5.787, 22.628], [4.089, 4.84, 18.613], [4.319, 1.91, 24.113], [7.833, 3.317, 20.258], [4.331, 7.16, 24.105], [7.825, 4.358, 24.164], [9.575, 4.674, 22.343], [4.234, 6.051, 20.438], [6.081, 8.457, 23.735], [9.571, 3.204, 23.735], [0.827, 9.601, 24.15], [5.361, 10.404, 15.078], [6.037, 5.893, 18.62], [6.582, 7.304, 16.864], [6.263, 4.074, 16.284], [0.312, 3.039, 12.015], [9.81, 8.782, 18.462], [4.891, 6.879, 13.501], [0.836, 8.587, 20.42], [5.921, 4.034, 12.865], [6.066, 0.504, 18.5], [9.524, 0.688, 15.12], [2.591, 3.503, 14.969], [-0.282, 7.288, 15.95], [4.334, 5.026, 13.157], [0.83, 3.291, 20.404], [2.614, 0.773, 18.537]]}, "run_times": ["melt and quench of 2 cells with the learned potential PET-MAD, 64 runs (160 atoms): 2,066 to 4,854 s each on 4 vCPUs (AMD EPYC, Intel Xeon).", "r²SCAN relaxation, 127 runs (160 atoms): 124 to 1,353 s each on 16 vCPUs (AMD EPYC, Intel Xeon).", "HSE06 single point, 4 runs (160 atoms): 469 to 1,361 s each on 16 vCPUs (AMD EPYC, Intel Xeon)."]}